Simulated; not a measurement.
{"formula": "HfTiSnO6", "space_group": "P4_2nm", "property": "Mössbauer parameters", "of": {"nucleus": "119Sn"}, "method": {"name": "r²SCAN", "program": "dft", "known_error": "In our tests its isomer shifts missed 27 measured ones by 0.12 mm/s on average, and its splittings were typically a quarter off, and too large for tin(II)."}, "notes": ["The parameters are for atoms at rest. Velocities are for the γ ray of 23.87 keV. The splitting has the sign of eQVzz, for the excited level's tabulated quadrupole moment Q of −132 mb (Stone, IAEA, INDC(NDS)-0833, 2021).", "The isomer shift is against CaSnO₃ or SnO₂, from the density at the nucleus by a straight line that is fitted to the measured shifts of 27 sites. How well it ranks similar crystals hasn't been tested.", "Spin–orbit coupling is left out, which can move the gradients at and beside Hf and Sn. In our tests it moved some heavy elements' by next to nothing, and Bi's in Bi₂Se₃ by over half.", "The remaining notes are on the crystal's structure and ground state.", "The gap in r²SCAN is typically 20 to 30% too narrow, by our tests."], "values": {"sites": {"Sn": {"isomer_shift_mm_per_s": 0.05, "quadrupole_splitting_mm_per_s": 0.37, "Vzz_1e21_V_per_m2": -4.46, "asymmetry": 0.26, "Vzz_axis": "along c"}}}, "structure": {"cell": {"a": 4.736, "c": 9.382}, "sites": [["Hf", "2a", 0, 0, 0], ["Ti", "2a", 0, 0, 0.3316], ["Sn", "2a", 0, 0, 0.6667], ["O", "4c", 0.1919, 0.1919, 0.1747], ["O", "4c", 0.1902, 0.1902, 0.4944], ["O", "4c", 0.2044, 0.2044, 0.8323]], "relaxed_in": "r²SCAN", "starting_structure": "a calculated one from the Alexandria database"}, "ground_state": {"method": "r²SCAN", "program": "dft", "energy_above_hull_meV_per_atom": 51, "magnetic_order": "none"}, "notes_on_the_results": {"notes": ["By Löwdin's projections, Sn's valence shell holds 0.80 s and 1.45 p electrons, of which the p orbital along the axis of Vzz holds 0.50 electrons, and the two across it 0.48 each on average. These counts move charge from anions to cations, so they compare only between sites with like neighbours, and to about 0.03 electron. In our tests an imbalance of under 0.2 electron followed the gradient poorly. In a few test crystals an s electron was worth about +3.6 mm/s of shift, and a p electron −0.4."]}, "run_times": {"this_property": ["r²SCAN single point with electric field gradients (18 atoms, 192 k-points): 24 s on 4 vCPUs (AMD EPYC).", "r²SCAN single point (18 atoms, 192 k-points): 29 s on 4 vCPUs (AMD EPYC).", "Together these used 3.5 vCPU-minutes."]}}